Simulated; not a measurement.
{"film": "amorphous In–Ga–Zn oxide (In:Ga:Zn = 3:1:2)", "defect": "one H in an oxygen vacancy", "method": "Plane-wave PAW DFT in VASP 6.6.1, with the potentials In_d, Ga_d_GW, Zn, O and H, at 450 eV, in a periodic amorphous cell of about 72 metal atoms, made self-consistent at the one k-point (¼, ¼, ¼). Each run begins with a rough one in PBEsol, which in a charged cell gives a BRMIX warning, as it starts from neutral atoms. Every run is a single point at a structure that r²SCAN relaxed in our DFT code, in a cell that a learned potential had quenched. A defect's structure is a minimum from a search about one site. It needn't be the lowest there, nor its charge the stable one. The cell has one defect for about 100 O, and a uniform background cancels any charge. Its O are matched to the perfect film's by the least movement, which also names any vacant site, and a distance from the defect is from the nearest of that site and its H. r²SCAN and LAK are meta-GGAs, and HSE06 is a screened hybrid. A shift is a core electron's binding energy, as XPS sees it, less its element's mean in the perfect cell. An initial-state shift has no hole, and is that of the depth of r²SCAN's 1s level, for the metals too. A shift with the hole comes from the cost in total energy of taking an electron from one atom's O 1s, In 3d, Ga 2p or Zn 2p shell and out of the cell, while the valence electrons relax, without spin, and the atoms and the other core electrons are held. That cost less the 1s level's depth is set against its mean over eight O, or two atoms of that metal, drawn at random from the perfect cell, and the difference is added to the initial-state shift. A defect's cell is aligned with the perfect one on the levels of the half of the atoms that lie furthest from the defect. The atoms described are any hydroxyl's O, the nearest metal to any H on metal and, where electrons are trapped, the nearby metal or pair of metals whose spheres gain most s electrons in r²SCAN. Beside an H, those must also match the metals that hold the electrons in our DFT code. If that leaves no O or no metal, the most changed one is added, which is that within 4 Å whose 1s level the defect moves most, up or down. In, Ga and Zn count as bonded to O within 2.65, 2.35 and 2.5 Å, and to H within 2.45, 2.2 and 2.25, and H to O within 1.3.", "film's_making": "The film is modelled by 7 cubic, periodic and stoichiometric cells of 168 atoms, with no surface and no hydrogen of their own. A learned potential cooled each from a melt, at 10 K/ps from 1,900 to 700 K, at no pressure. 1 more of this film's cells was dropped for beginning to crystallise. r²SCAN relaxed the cells to zero pressure, though a cube keeps a shear stress of about 1 GPa, and aged them: it put a vacancy (neutral, and +2) or a proton at each O, or a hydride beside each metal atom, relaxed, undid that and relaxed again, and kept any form that was over 0.04 eV lower with no O–O or metal–metal bond. A wider search can still find lower ones. A sputtered or ALD film isn't made so, and its structure may differ.", "known_errors": "An initial-state shift can have the wrong sign beside a defect: in our first 450 or so defects, r²SCAN's hole added 0.4 to 1.0 eV at a hydroxyl, and took 0.3 to 1.0 eV from a metal with trapped electrons, 0.2 ± 0.1 from a hydride's metal and 0.1 ± 0.2 from an O beside a vacancy. Beside a charged defect that was alone, with no free carriers, the shifts would be roughly 0.2 eV higher for each positive charge and lower for each negative one, which can be 100% of them, and that isn't added. The few drawn atoms leave the zero of the shifts with a hole unsure by about 0.04 eV, or 8% of a shift of 0.5 eV. In five defects' cells, a cutoff of 600 eV or four k-points moved r²SCAN's shifts by at most 0.01 eV, or 2% of their mean size. Between gases, such shifts were within about 5% of those of PySCF with all electrons, though each metal had only two or three gases. No larger cell was tried, and no second code has repeated a film.", "lab_check": "Against hydroxyls' measured O 1s shifts in eight crystalline hydroxides and oxyhydroxides, r²SCAN's were 14% (0.16 eV) off on average, mostly too small, which passes our bar of 25%. LAK's and HSE06's were 12% off. In amorphous InGaZnO₄, ZnGa₂O₄ and ZnAl₂O₄, seven separations of O 1s from a metal's line, less the same in that metal's own oxide, were 92% (0.23 eV) off in r²SCAN, which misses that bar, though the sources themselves scatter by 0.1 to 0.3 eV. The shifts of metal–metal bonds in GaSe and InSe had the right sign and were 33% too small, but are too few for a test. No shift at a vacancy or a hydride was checked.", "series": "XPS shifts: single H atoms in oxygen vacancies in amorphous In–Ga–Zn oxide (In:Ga:Zn = 3:1:2)", "cell": {"name": "cell 3, site 135", "atoms_with_no_defect": "In36 Ga12 Zn24 O96", "side_Å": 13.04, "film's_density_g/cm³": 6.19}, "charge": "+1", "hydrogen_is": "H on metal", "metals_about_the_vacant_site_in_the_perfect_film": "In2Ga", "atoms_within_4_Å_of_the_defect_or_described_below,_by_their_numbers_in_this_cell,_xyz_in_Å": "the vacant site: -0.02 0.17 -0.26; H 167: 0.00 0.00 0.00; Ga 45: 0.55 -1.50 0.04; In 14: 0.79 1.88 0.78; O 124: -0.05 2.32 -1.07; In 12: -1.57 1.13 -1.83; O 142: -2.53 0.77 0.08; O 123: 2.38 -1.37 -0.15; O 102: 0.46 -2.04 1.79; O 106: 1.87 0.55 2.15; O 135: -0.20 -2.68 -1.18; O 79: -1.81 -0.80 -2.52; Zn 70: 0.47 -0.64 3.12; O 131: -1.04 0.70 3.16; Ga 40: -2.05 -2.30 -1.46; Zn 65: -2.67 0.77 2.04; Ga 36: 3.22 -0.52 1.29; O 139: 2.35 3.07 -0.01; O 136: -0.11 3.43 1.84; O 72: -3.26 -2.24 -0.14", "atoms": [{"line": "O 1s of atom 124", "is": "the most changed O within 4 Å", "neighbours_(and_how_many_O_each_metal_has)": "In at 2.07 Å (5 O), In at 2.08 Å (4 O), In at 2.19 Å (6 O)", "from_the_defect_Å": 2.3, "in_the_perfect_film": "In at 2.11 Å (6 O), In at 2.17 Å (6 O), In at 2.19 Å (5 O), Zn at 2.23 Å (5 O)", "moved_from_there_Å": 0.55, "initial-state_shift_in_r²SCAN_eV": -0.01, "of_which_the_change_from_the_perfect_film_eV": 0.49, "shift_with_the_hole_eV": {"r²SCAN": -0.22, "LAK": -0.22, "HSE06": -0.2}}, {"line": "Ga 2p of atom 45", "is": "the nearest metal to an H on metal", "neighbours": "O at 1.83, 1.85 and 1.86 Å; H at 1.60 Å; nearest metal Ga at 3.10 Å", "from_the_defect_Å": 1.6, "in_the_perfect_film": "O at 1.80, 1.85, 1.85 and 1.86 Å; nearest metal Ga at 3.10 Å", "moved_from_there_Å": 0.03, "initial-state_shift_in_r²SCAN_eV": 0.63, "of_which_the_change_from_the_perfect_film_eV": 0.55, "shift_with_the_hole_eV": {"r²SCAN": 0.47, "LAK": 0.48, "HSE06": 0.49}}], "other_atoms_within_4_Å": {"columns": "the atom (and its neighbours), its distance from the defect in Å, its initial-state shift in r²SCAN, and the change in that from the perfect film, in eV", "rows": ["In 14 (4 O and 1 H, was 5 O) 2.16 0.97 0.60", "In 12 (5 O, was 6 O) 2.40 -0.24 0.18", "O 142 (In2Zn, was In3Zn) 2.60 -0.78 -0.07", "O 123 (InGa2) 2.75 0.61 0.17", "O 102 (InGaZn) 2.75 0.33 0.10", "O 106 (InGaZn2) 2.90 1.30 0.35", "O 135 (Ga3) 2.94 0.90 0.09", "O 79 (In2Ga) 3.03 -0.31 0.13", "Zn 70 (4 O) 3.21 0.37 0.11", "O 131 (GaZn3) 3.41 0.56 0.03", "Ga 40 (4 O) 3.41 -0.04 0.02", "Zn 65 (4 O) 3.45 -0.34 -0.01", "Ga 36 (4 O) 3.50 0.30 0.13", "O 139 (In3Zn) 3.76 0.40 0.02", "O 136 (InZn3) 3.89 0.36 0.21", "O 72 (In2Ga) 3.96 -0.21 -0.10"]}, "initial-state_shifts_in_r²SCAN_of_the_cell's_95_O": {"mean_change_from_the_perfect_film_of_the_11_within_4_Å_eV": 0.13, "greatest_eV": {"here": 1.3, "at_the_same_sites_in_the_perfect_film": 0.96}, "number_over_+0.8_eV": {"here": 2, "at_the_same_sites_in_the_perfect_film": 2}}, "rough_addition_to_the_shifts_beside_the_defect_if_it_were_alone,_with_no_background_or_free_carriers,_as_a_point_charge_in_the_film's_calculated_static_permittivity_eV": 0.18, "mean_seconds_for_one_hole_on_16_vCPUs,_with_the_last_two_starting_from_r²SCAN's_orbitals": {"the start in PBEsol": 242, "r²SCAN": 484, "LAK": 730, "HSE06": 2861}, "run_times": ["r²SCAN ground state, with core levels and field gradients, in VASP, 2 runs (168 atoms): 530 to 630 s each on 16 vCPUs (Intel Xeon).", "single points with a core hole in r²SCAN, then LAK, then HSE06, in VASP, 2 runs (168 atoms): 4,118 to 4,517 s each on 16 vCPUs (AMD EPYC, Intel Xeon).", "LAK ground state, with core levels and field gradients, in VASP (168 atoms): 647 s on 16 vCPUs (Intel Xeon).", "HSE06 ground state, with core levels and field gradients, in VASP (168 atoms): 4,092 s on 16 vCPUs (AMD EPYC)."]}